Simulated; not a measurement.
{"formula": "(O2)Zn2F5", "space_group": "Cmmm", "property": "magnetic moments under pressure", "method": {"name": "r²SCAN, from cells of slightly less and more volume with the shape and atoms relaxed, at 0 K", "program": "dft", "known_error": "In our tests of r²SCAN on three strongly magnetic metals, the net moment's fall with pressure was within 12% of the measured one in two of them, but three times too small in YFe₂, and in 29 crystals whose d ln m/d ln V was 1 or more, another meta-GGA found no magnetic order in half, and typically differed by a factor of two in the rest."}, "notes": ["The remaining notes are on the crystal's structure and ground state.", "r²SCAN can give a metal moments that are too large, or that the real one lacks, and can choose the wrong order."], "caution": "The crystal's structure or ground state is in some doubt; see the notes after the results.", "values": {"log_moment_slope_with_log_volume": -0.47, "hydrostatic_bulk_modulus_GPa": 86.2}, "structure": {"cell": {"a": 4.084, "b": 12.678, "c": 3.976}, "sites": [["Zn", "4i", 0, 0.1548, 0], ["O", "4j", 0, 0.4546, 0.5], ["F", "2a", 0, 0, 0], ["F", "4i", 0, 0.3149, 0], ["F", "4j", 0, 0.1457, 0.5]], "relaxed_in": "r²SCAN", "starting_structure": "a calculated one from the Alexandria database"}, "ground_state": {"method": "r²SCAN", "program": "dft", "energy_above_hull_meV_per_atom": 41, "magnetic_order": "ferromagnetic"}, "notes_on_the_results": {"notes": ["With 2% less and more volume (steps of 0.02 in ln V), and the shape and atoms relaxed, in the same magnetic order, the pressure changes by +1.80 and −1.64 GPa, which is a bulk modulus of 86.2 GPa. Each 1% of volume changes a by 0.32%, b by 0.30% and c by 0.38%.", "The integral of the spin density's size, which is 0.19 μB per atom, changes by +0.95% when squeezed and by −0.95% when stretched, so d ln m/d ln V is −0.47. The net moment changes by +0.003 and −0.001 μB per formula unit.", "The remaining notes are on the crystal's structure and ground state.", "The crystal's O₂ or O₃ groups have unpaired electrons, which r²SCAN spreads into a band. The superoxides of K, Rb and Cs are really insulators (Kováčik et al., 2012, arXiv:1206.1423), and this crystal may well be one too."]}, "run_times": {"this_property": ["r²SCAN relaxation in a fixed cell, 6 runs (9 atoms, 864 k-points, spin-polarised): from 15 s (1 step) to 38 s (5 steps) on 16 vCPUs, summing to 2.8 min."]}}